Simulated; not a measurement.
{"formula": "BaFeH2P3O11", "space_group": "P1", "property": "orbital make-up of the electronic states", "method": {"name": "r²SCAN+U (U = 2.5 eV on Fe), with Löwdin's projections of the states", "program": "our DFT code", "known_error": "In our tests on eleven compounds of Cr to Ni, VASP's U, which acts on other orbitals than our DFT code's, gave the d states 1 to 9 points more of the valence edge, in one made the lowest empty state another band's, and moved the d states' centre up by up to 0.4 eV and the anion's p down by up to 0.6 in the five where those were compared, while another choice of orbitals often changes a share by 10 to 60% of itself."}, "notes": ["Our DFT code projects the states on free atoms' orbitals, made orthogonal by Löwdin's method, and our own script averages over energy, so counts and shares are approximate.", "A shell's centre is the mean energy of the middle 80% of its filled states, over all its element's atoms, and its marks are the means around their 10% and 90% points. Its count includes its share of the bonds, so a formally empty shell has one too.", "What a shell has below the lowest energy that is counted, as in the 2s bands of N, O and F, is left out, so its count can be short.", "Energies are from the valence-band top, and states are counted down to −12 eV, or −17 for Ba 5p. A shell may have gaps between its marks, so its centre is a mean and needn't be a level. Weight in a distant band can pull a mark far out, and the centre too.", "The U lowers the filled states of the shell that it acts on and raises the empty ones, so these figures depend on its size.", "The shares of the highest filled and the lowest empty state are means over any states that are degenerate with them. Those within 0.3 eV can differ, since a flatter band nearby can outweigh that state.", "The rest of the states lies in shells that aren't named, such as most elements' outer s, or in no orbital, as between the atoms. Most metals' empty p shells aren't projected on, so their neighbours' counts and shares take in part of that weight.", "The empty d shell of Ba is projected on for the shares, and not for the counts.", "The d shell of Ba is wide enough to take in part of the neighbours' states, so its weight in the filled states can be too high.", "These states are calculated without spin–orbit coupling, which would split Ba 5p.", "The remaining notes are on the crystal's structure and ground state.", "In our tests on oxides, the gap in r²SCAN with a U missed measured ones by 0.5 eV on average, and was about as often too wide as too narrow.", "r²SCAN+U can choose the wrong magnetic order, or give one to a crystal that really has none."], "structure": {"cell": {"a": 6.89, "b": 7.667, "c": 8.702, "alpha": 106.69, "beta": 101.46, "gamma": 96.43}, "sites": [["Ba", "1a", 0.0057, 0.0063, -0.0015], ["Ba", "1a", 0.3317, 0.6556, 0.3201], ["Fe", "1a", 0.1644, 0.3294, 0.658], ["Fe", "1a", 0.6706, 0.3324, 0.165], ["H", "1a", 0.0146, 0.8863, 0.4987], ["H", "1a", 0.323, 0.7731, 0.8212], ["H", "1a", 0.6551, 0.8409, 0.6615], ["H", "1a", 0.6663, 0.8251, 0.147], ["P", "1a", 0.376, 0.1834, 0.359], ["P", "1a", 0.4513, 0.0313, 0.7866], ["P", "1a", 0.569, 0.5723, 0.9302], ["P", "1a", 0.7637, 0.0817, 0.3884], ["P", "1a", 0.8847, 0.634, 0.5392], ["P", "1a", 0.9602, 0.4771, 0.9617], ["O", "1a", 0.0016, 0.5008, 0.5979], ["O", "1a", 0.0416, 0.3256, 0.8515], ["O", "1a", 0.0416, 0.7593, 0.484], ["O", "1a", 0.0831, 0.6675, 0.0149], ["O", "1a", 0.2519, 0.9932, 0.3043], ["O", "1a", 0.2937, 0.3343, 0.4693], ["O", "1a", 0.2971, 0.9009, 0.8382], ["O", "1a", 0.3334, 0.1608, 0.725], ["O", "1a", 0.3902, 0.5553, 0.7919], ["O", "1a", 0.4056, 0.2404, 0.2068], ["O", "1a", 0.5195, 0.9013, 0.6428], ["O", "1a", 0.5176, 0.4898, 0.0596], ["O", "1a", 0.5997, 0.1865, 0.4642], ["O", "1a", 0.6273, 0.1275, 0.9349], ["O", "1a", 0.6668, 0.7787, 0.0155], ["O", "1a", 0.6665, 0.8792, 0.305], ["O", "1a", 0.7111, 0.5336, 0.3873], ["O", "1a", 0.7356, 0.474, 0.8558], ["O", "1a", 0.8155, 0.7639, 0.6781], ["O", "1a", 0.8174, 0.1679, 0.2604], ["O", "1a", 0.9306, 0.4216, 0.1143], ["O", "1a", 0.9449, 0.1048, 0.528]], "relaxed_in": "r²SCAN+U (U = 2.5 eV on Fe)", "starting_structure": "a calculated one from the Materials Project"}, "values": {"filled_shells": {"Ba 5p": {"electrons_per_atom": 6.0, "centre_eV": -10.13, "lower_mark_eV": -10.3, "upper_mark_eV": -8.8}, "Fe 3d": {"electrons_per_atom": 5.6, "centre_eV": -5.75, "lower_mark_eV": -7.5, "upper_mark_eV": -1.9}, "H 1s": {"electrons_per_atom": 0.4, "centre_eV": -7.71, "lower_mark_eV": -9.5, "upper_mark_eV": -4.4}, "P 3p": {"electrons_per_atom": 1.1, "centre_eV": -5.29, "lower_mark_eV": -8.5, "upper_mark_eV": -2.3}, "O 2p": {"electrons_per_atom": 5.1, "centre_eV": -2.91, "lower_mark_eV": -7.1, "upper_mark_eV": -0.6}}, "shares_within_0.3_eV_of_the_valence_band_top_percent": {"O 2p": 94, "Fe 3d": 3, "Ba 5d": 1, "the rest": 2}, "shares_within_0.3_eV_of_the_conduction_band_bottom_percent": {"Fe 3d": 91, "O 2p": 7, "P 3p": 1, "the rest": 1}, "shares_of_the_highest_filled_state_percent": {"O 2p": 92, "Fe 3d": 5, "Ba 5d": 1, "the rest": 2}, "shares_of_the_lowest_empty_state_percent": {"Fe 3d": 91, "O 2p": 7, "P 3p": 1, "the rest": 1}}, "ground_state": {"method": "r²SCAN+U", "program": "our DFT code", "energy_above_hull_meV_per_atom": 0, "magnetic_order": "ferrimagnetic"}, "notes_on_the_results": {"notes": ["The highest energy at which Ba 5p holds most of the states is −10.01 eV, and the next band begins 0.15 eV above that.", "The remaining notes are on the crystal's structure and ground state.", "Its opposed Fe moments are equal, as in an antiferromagnet, and it counts as ferrimagnetic only because no symmetry relates their sites."]}, "run_times": {"this_property": ["Our DFT code, r²SCAN+U single point with density of states, 2 runs (36 atoms, 48 k-points, 504-point k-mesh for the density of states, spin-polarised): 14 to 18 min each on 16 vCPUs (Intel Xeon).", "Of these, the runs added for the analysis of the shells (methods run: r²SCAN+U) used 3.8 vCPU-hours.", "Of these, the runs added for the analysis of the band edges (methods run: r²SCAN+U) used 4.7 vCPU-hours.", "A calculation may also rest on runs that weren't added for it."]}}